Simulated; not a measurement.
{"formula": "Ag2CdGeTe2Se2", "space_group": "C2", "property": "surface energy and band edges", "of": {"face": "(1 0 0)", "termination": "half a plane of Ag, with Te at 1.45 Å beneath it as cut"}, "method": {"name": "r²SCAN+rVV10 on a slab, with HSE06 for the band edges that are marked so", "program": "dft", "known_error": "In our tests on ten faces, ionisation energies were on average 0.4 eV off in HSE06 and 0.8 in r²SCAN, and up to 1.1 and 1.7 too low (MgO), and seven faces' affinities 0.3 and 0.4 eV off on average, and up to 0.9 and 1.2; the surface energy is untested."}, "notes": ["The cut leaves half of one plane on each side, and a face that ends in a whole plane can have very different values.", "The cut breaks 5.4 Ag–Se (2.60 Å) and 5.4 Ag–Te (2.79 Å) bonds per nm², for the two new faces together.", "The slab is bare and stoichiometric. A learned potential (PET-OMat) chose its cut and starting positions, from which r²SCAN+rVV10 relaxed it, with its middle held. A reconstruction may have been missed.", "The remaining notes are on the crystal's structure and ground state.", "The ground state's two gaps alone don't show whether spin–orbit coupling has inverted the bands.", "r²SCAN+rVV10 puts Cu's and Ag's filled d levels too high, so such a compound's gap is typically 0.6 to 1.1 eV too narrow, and can close.", "With spin–orbit coupling a gap in r²SCAN+rVV10 is usually too narrow, unless the bands are inverted, so it needn't be nearer the real one than the gap without."], "caution": "Some of these results are doubtful; see the notes after them.", "structure": {"cell": {"a": 13.625, "b": 6.096, "c": 6.067, "beta": 115.02}, "sites": [["Ag", "4c", 0.2481, 0, 0.2837], ["Cd", "2a", 0, 0.5347, 0], ["Ge", "2b", 0, 0.0522, 0.5], ["Te", "4c", 0.1307, 0.7986, 0.8459], ["Se", "4c", 0.114, 0.2608, 0.3693]], "relaxed_in": "r²SCAN+rVV10", "starting_structure": "a calculated one from the Open Quantum Materials Database", "slab": {"atoms": 32, "thickness_A": 24.7, "surface_cell": {"a": 6.1, "b": 6.07, "gamma": 90.0}}}, "values": {"surface_energy_J_per_m2": 0.33, "ionisation_energy_eV": 4.96, "electron_affinity_eV": 4.63, "ionisation_energy_hse06_eV": 5.21, "electron_affinity_hse06_eV": 4.41, "gap_at_face_eV": 0.33, "tensile_surface_stress_averaged_over_directions_N_per_m": 0.3, "outer_atoms_move_out_from_slab_middle_A": {"Ag": -1.25}}, "ground_state": {"method": "r²SCAN+rVV10", "program": "dft", "energy_above_hull_meV_per_atom": 34, "magnetic_order": "none"}, "notes_on_the_results": {"notes": ["Relaxing moves Ag atoms by up to 1.3 Å, so the values are of a face that has rearranged, and may no longer end as it was cut.", "The values leave out spin–orbit coupling, which takes the crystal's gap from 0.33 to 0.22 eV, and can move both band edges. If it inverts the bands, the real face may have states that cross the gap."]}, "run_times": {"this_property": ["The learned potential PET-OMat, first guess at the structure, which DFT may not use (8 atoms): 9 s on 4 vCPUs (Intel Xeon).", "The learned potential PET-OMat, screening and relaxations of candidate slabs, 3 runs (at most 128 atoms): from 90 s (1 face) to 3.7 min (15 faces) on 16 vCPUs, summing to 6.7 min.", "r²SCAN+rVV10 relaxation in a fixed cell, 2 runs (16 k-points, cell with vacuum): 1.7 min (24 atoms, 6 steps) and 2.1 min (32 atoms, 5 steps) on 4 vCPUs (AMD EPYC 9R45).", "r²SCAN+rVV10 relaxation in a fixed cell, 5 runs (cell with vacuum): from 47 s (24 atoms, 12 k-points, 7 steps) to 3.1 min (48 atoms, 8 k-points, 11 steps) on 16 vCPUs (AMD EPYC), summing to 11 min.", "r²SCAN+rVV10 single point, 5 runs: from 23 s (8 atoms, 150 k-points) to 1.8 min (24 atoms, 25 k-points, cell with vacuum) on 4 vCPUs, summing to 5.0 min.", "r²SCAN+rVV10 single point, 10 runs: from 19 s (24 atoms, 9 k-points, cell with vacuum) to 1.9 min (64 atoms, 15 k-points, cell with vacuum) on 16 vCPUs (AMD EPYC), summing to 9.4 min.", "r²SCAN+rVV10 single point with band energies, 3 runs (cell with vacuum): from 73 s (32 atoms, 25 k-points, bands at 16 k-points) to 2.9 min (64 atoms, 15 k-points, bands at 14 k-points) on 16 vCPUs (AMD EPYC), summing to 5.4 min.", "r²SCAN+rVV10 single point with band energies (8 atoms, 75 k-points, bands at 1 k-point): 26 s on 4 vCPUs (Intel Xeon Platinum 8259CL).", "HSE06 single point with band energies (8 atoms, 75 k-points, bands at 2 k-points): 30 s on 16 vCPUs (AMD EPYC).", "HSE06 single point, 3 runs: from 60 s (8 atoms, 75 k-points) to 18 min (24 atoms, 9 k-points, cell with vacuum) on 16 vCPUs (AMD EPYC), summing to 34 min.", "HSE06 single point (48 atoms, 6 k-points, cell with vacuum): 3.7 h on 32 vCPUs (AMD EPYC).", "Together these used 138 vCPU-hours.", "These runs were for 4 cuts of its faces together."]}}